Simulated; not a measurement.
{"formula": "ZnP2O6", "space_group": "C2/c", "property": "surface energy and band edges", "of": {"face": "(1 0 0)", "termination": "2 O, with P at 0.60 Å and O at 2.09 Å beneath it as cut"}, "method": {"name": "r²SCAN on a slab, with HSE06 for the band edges that are marked so", "program": "dft", "known_error": "In our tests on ten faces, ionisation energies were on average 0.4 eV off in HSE06 and 0.8 in r²SCAN, and up to 1.1 and 1.7 too low (MgO), and seven faces' affinities 0.3 and 0.4 eV off on average, and up to 0.9 and 1.2; the surface energy is untested."}, "notes": ["The band edges are the crystal's own, and leave out the face's states in the gap.", "The cut isn't flat, but goes round some atoms.", "The cut breaks 9.0 Zn–O (2.01 Å) bonds per nm², for the two new faces together.", "The slab is bare and stoichiometric. A learned potential (PET-OMat) chose its cut and starting positions, from which r²SCAN relaxed it, with its middle held. A reconstruction may have been missed.", "The remaining notes are on the crystal's structure and ground state.", "The gap in r²SCAN is typically 20 to 30% too narrow, by our tests."], "values": {"surface_energy_J_per_m2": 0.97, "ionisation_energy_eV": 10.94, "electron_affinity_eV": 5.23, "ionisation_energy_hse06_eV": 11.99, "electron_affinity_hse06_eV": 4.91, "gap_at_face_eV": 3.64, "filled_surface_states_above_valence_top_eV": 2.07, "tensile_surface_stress_averaged_over_directions_N_per_m": -0.3, "outer_atoms_move_out_from_slab_middle_A": {"O": {"least": -0.31, "greatest": -0.08}}}, "structure": {"cell": {"a": 9.752, "b": 8.874, "c": 4.982, "beta": 108.44}, "sites": [["Zn", "4e", 0, 0.117, 0.25], ["P", "8f", 0.2132, 0.4101, 0.241], ["O", "8f", 0.125, 0.0734, 0.6578], ["O", "8f", 0.148, 0.494, 0.4584], ["O", "8f", 0.1495, 0.2571, 0.191]], "relaxed_in": "r²SCAN", "starting_structure": "a measured one from the Crystallography Open Database", "slab": {"atoms": 90, "thickness_A": 23.1, "surface_cell": {"a": 4.98, "b": 8.87, "gamma": 90.0}}}, "ground_state": {"method": "r²SCAN", "program": "dft", "energy_above_hull_meV_per_atom": 0, "magnetic_order": "none"}, "notes_on_the_results": {"notes": ["Another cut of this face gives 0.85 J/m²."]}, "run_times": {"this_property": ["The learned potential PET-OMat, first guess at the structure, which DFT may not use (18 atoms): 11 s on 4 vCPUs (AMD EPYC).", "The learned potential PET-OMat, screening and relaxations of candidate slabs, 3 runs (at most 128 atoms): from 1.9 min (1 face) to 6.3 min (13 faces) on 16 vCPUs, summing to 12 min.", "r²SCAN relaxation in a fixed cell, 10 runs (cell with vacuum): from 17 s (36 atoms, 12 k-points, 8 steps) to 65 s (90 atoms, 8 k-points, 7 steps) on 16 vCPUs (AMD EPYC), summing to 5.8 min.", "r²SCAN single point, 12 runs (cell with vacuum): from 12 s (36 atoms, 20 k-points) to 49 s (90 atoms, 15 k-points) on 16 vCPUs (AMD EPYC), summing to 4.5 min.", "r²SCAN single point, 6 runs: from 13 s (18 atoms, 80 k-points) to 34 s (54 atoms, 6 k-points, cell with vacuum) on 4 vCPUs (AMD EPYC), summing to 2.5 min.", "r²SCAN single point with band energies, 5 runs (cell with vacuum): from 56 s (54 atoms, 20 k-points, bands at 29 k-points) to 92 s (90 atoms, 15 k-points, bands at 22 k-points) on 16 vCPUs (AMD EPYC), summing to 5.5 min.", "r²SCAN single point with band energies, 2 runs (18 atoms, bands at 1 k-point): 8 s (30 k-points) and 9 s (45 k-points) on 4 vCPUs (AMD EPYC).", "HSE06 single point with band energies (18 atoms, 30 k-points, bands at 3 k-points): 19 s on 16 vCPUs (AMD EPYC).", "HSE06 single point, 5 runs (6 k-points, cell with vacuum): from 2.7 min (36 atoms) to 13 min (54 atoms) on 16 vCPUs (AMD EPYC), summing to 36 min.", "Together these used 17 vCPU-hours.", "These runs were for 5 cuts of its faces together."]}}